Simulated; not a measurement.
{"formula": "BeO", "space_group": "P4_2/mnm", "property": "point defect", "of": {"defect": "interstitial Be"}, "method": {"name": "r²SCAN supercell at one k-point, searched from several starting structures in PBEsol, corrected for its size, and set against HSE06's band edges", "program": "VASP 6.6.1, with our DFT code for the band edges and the permittivity, and pydefect 0.10.1 for the correction", "known_error": "This sort of defect wasn't checked systematically, but donors' levels deeper than 0.1 eV were 0.4 eV from measured ones on average, and anion vacancies' 0.6 eV; formation energies were 0.5 eV off for Schottky and Frenkel pairs, nearly all in halides, and a like calculation of neutral oxygen vacancies was 0.8 eV off."}, "notes": ["Charges from +2 to −4 were calculated, in a supercell of 128 atoms whose images lie 10.7 Å apart. There, at one mean-value k-point, away from Γ, VASP relaxed 18 defect structures with PBEsol, and then, with r²SCAN, the best at each charge that the defect held. A relaxation stops, often at its first step in the second functional, once it is predicted to gain under 4 meV more in the first or 8 meV in the second, and that gain is counted. One that runs out of steps may have up to 50 meV left. The size correction (after Kumagai and Oba) uses a static permittivity of 5.7 to 7.3 by axis.", "The remaining notes are on the crystal's structure and ground state.", "A real form can lie above another if it is made at high pressure or temperature. DFT can also misrank two forms, as r²SCAN puts rutile above anatase, and hcp Co above bcc.", "The gap in r²SCAN is typically 20 to 30% too narrow, by our tests."], "caution": "The crystal's structure or ground state is in some doubt; see the notes after the results.", "structure": {"cell": {"a": 4.604, "c": 2.683}, "sites": [["Be", "4f", 0.1733, 0.1733, 0], ["O", "4g", 0.1889, 0.8111, 0]], "relaxed_in": "r²SCAN", "starting_structure": "a calculated one from the Materials Project"}, "values": {"host_band_gap_eV": 9.14, "stable_charges": [2, 1, 0, -2, -3, -4], "further_charges_may_be_stable": true, "transition_levels": [{"charges": "+2/+1", "above_valence_band_eV": 6.73, "below_conduction_band_eV": 2.4}, {"charges": "+1/0", "above_valence_band_eV": 6.92, "below_conduction_band_eV": 2.22}, {"charges": "0/-2", "above_valence_band_eV": 7.84, "below_conduction_band_eV": 1.3}, {"charges": "-2/-3", "above_valence_band_eV": 8.12, "below_conduction_band_eV": 1.02}, {"charges": "-3/-4", "above_valence_band_eV": 8.33, "below_conduction_band_eV": 0.81}], "formation_energy_with_fermi_level_at_valence_band_top_eV": {"+2": -5.64, "+1": 1.09, "0": 8.01, "-1": 15.88, "-2": 23.69, "-3": 31.81, "-4": null}, "formation_energy_with_fermi_level_in_mid_gap_eV": 3.5, "growth_for_these_energies": {"favours_the_defect": "most", "chemical_potentials_from_elements_at_0_K_eV": {"Be": 0.0}, "in_equilibrium_with": ["elemental Be"]}, "opposite_growth": {"chemical_potentials_from_elements_at_0_K_eV": {"Be": -4.83}, "in_equilibrium_with": ["O₂ gas at 1000 K and 1 bar"], "adds_to_formation_energy_eV": 4.83}, "unpaired_electrons": {"+2": 0, "+1": 1, "0": 0, "-2": 0, "-3": 1, "-4": 0}, "capture_of_a_carrier": {"charge_before": 1, "captures": "hole", "zero_phonon_line_eV": 6.73, "relaxation_energy_eV": 2.36, "mean_phonon_energy_meV": 95, "huang_rhys_factor": 24.8, "classical_barrier_to_nonradiative_capture_eV": 2.03, "emission_peak_if_radiative_eV": 4.38, "emission_width_at_300_K_eV": 1.14}}, "ground_state": {"method": "r²SCAN", "program": "our DFT code", "energy_above_hull_meV_per_atom": 15, "magnetic_order": "none"}, "notes_on_the_results": {"notes": ["Aligned by the mean electrostatic potential, HSE06's valence-band top lies 0.88 eV below r²SCAN's, and its conduction-band bottom 0.15 eV above r²SCAN's, whose gap is 8.10 eV with the supercell's settings. Unless it is said below, a deep level stays put while those edges move, so its depth changes by that edge's shift.", "The level (0/−2) takes more than one electron at once, but there the charge −1 lies 0.02 eV higher, so near that a negative U isn't shown.", "At a charge of +2, it has 4 O at 1.59 to 1.86 Å, and one Be atom has moved 0.9 Å away from it. At a charge of +1, with one unpaired electron and 46% of the atoms' spin on one Be, it has 4 O at 1.58 to 1.72 Å, and one Be atom has moved 1.0 Å away from it. At a charge of 0, it has 4 O at 1.59 to 1.86 Å, and one Be atom has moved 0.9 Å away from it. At a charge of −2, it has 2 O at 1.69 to 1.74 Å and 2 Be at 2.04 Å, and one O atom has moved 0.9 Å away from it. At a charge of −3, with one unpaired electron and 32% of the atoms' spin on one Be, it has 1 O at 1.67 Å and 2 Be at 1.91 to 1.97 Å, and 3 O atoms have moved 0.8 Å away from it.", "At a charge of +1 the defect can capture a hole from the valence-band top, which frees 6.73 eV. The atoms then move, by 3.6 amu^½ Å in mass-weighted distance, and give 2.36 eV to phonons, so the emission peaks at 4.38 eV. Of that relaxation, 0.42 eV is the correction for the cell's size, mostly for the ions' polarisation beyond it. The motion and its forces are only those within the cell. By the forces that set off that motion, the phonons' mean energy is 95 meV, and so the Huang–Rhys factor is 25. That makes the band 1.11 eV wide at half its height in the cold, and 1.14 eV at 300 K. The two states' parabolas cross 2.0 eV up, which is the classical barrier to capture without light. Any error in HSE06's gap passes into these energies. Stiff modes rule the phonons' mean energy, so the Huang–Rhys factor is a lower bound. The hole is taken from its band's edge, though by this method it first traps itself in this crystal, by 0.71 eV, which would lower the zero-phonon line by as much. In our tests in GaN, this method's emission peaks were 0.15 to 0.9 eV too low.", "At a charge of −2 or −3 or −4 the defect has more electrons than its kind usually holds. The extra electrons may be trapped on the host's atoms beside it, and no run shows whether they would be lower if trapped far away. At charges of −2 and −4, besides the usual starting structures, two of the structures began with this Be in the void that it takes at a charge of 0. No such starting structure gave a lower state that holds its charge.", "O₂ is taken as no richer than at 1000 K and 1 bar, and all else is at 0 K. With the Fermi level less than 2.82 eV above the valence-band top its energy is below zero, so it would form until it had pushed the Fermi level back.", "The size correction reaches 3.3 eV, so the energy at a charge of −3 and −4 is less sure. The charges +1 and −3 are stable by 0.11 eV at most, which is within this method's error, so they may not all be stable. Its structure at a charge of −4 isn't described here, and may differ by bonds that are broken or made. Each charge's spin was chosen in PBEsol, at a k-point that splits degenerate levels, so a higher one may be the true one. Only the nearest neighbours are listed, so longer bonds may be left out. HSE06 often makes so wide a gap too narrow, by a few tenths of an eV or, in the widest, by over 2 eV, so levels may lie further from one edge or both than is given, and one just inside the true gap may be missed. The edges' error also passes into the formation energies of charged states, and of those with a shallow or localised carrier.", "At one or more charges, the potentials at the distant atoms, on which the correction for the supercell's size is aligned, disagree among themselves. So that correction is unusually uncertain there, and the values that it's likeliest to spoil aren't given.", "The remaining notes are on the crystal's structure and ground state.", "The crystal lies 15 meV per atom above another structure of this formula, a measured one (COD 9008861) in space group P6_3mc."]}, "run_times": {"this_property": ["Our DFT code, r²SCAN single point (8 atoms, 160 k-points): 4 s on 4 vCPUs (AMD EPYC).", "Our DFT code, HSE06 single point with band energies (8 atoms, 108 k-points, bands at 1 k-point): 7 s on 16 vCPUs (AMD EPYC).", "Our DFT code, r²SCAN single point with band energies (8 atoms, 539 k-points, bands at 4 k-points): 5 s on 4 vCPUs (AMD EPYC).", "Our DFT code, r²SCAN DFPT Γ-point phonons, permittivity and Born charges with their ground state (8 atoms, 160 k-points, further k-points of its own for the field's response): 12 s on 4 vCPUs (AMD EPYC).", "pydefect, finite-size charge corrections, 25 runs: 1 to 3 s each on 4 vCPUs, summing to 54 s.", "Its runs, timed or not, include those on the perfect crystal, and any on an element, but not those behind its hull of competing phases."]}}